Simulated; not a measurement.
{"formula": "TiCoZn2", "space_group": "Pmmn", "property": "orbital make-up of the electronic states", "method": {"name": "r²SCAN, with Löwdin's projections of the states", "program": "our DFT code", "known_error": "In our tests on 61 crystals, our DFT code and VASP agreed within 0.05 eV on a centre and 1 point on a share nine times in ten, but another choice of orbitals often changes a share by 10 to 60% of itself, and typically moves a centre by 0.1 eV, or by 0.3 for an early metal's d and 0.7 for a metal's p."}, "notes": ["Our DFT code projects the states on free atoms' orbitals, made orthogonal by Löwdin's method, and our own script averages over energy, so counts and shares are approximate.", "A shell's centre is the mean energy of the middle 80% of its filled states, over all its element's atoms, and its marks are the means around their 10% and 90% points. Its count includes its share of the bonds, so a formally empty shell has one too.", "In our tests against measurement (in arXiv:1505.05245 and arXiv:2007.11150), r²SCAN put the d states of Zn and Cd 1.6 to 3.2 eV too high.", "Energies are from the Fermi level, and states are counted down to −12 eV, or −17 for Ti 3d and Zn 3d. A shell may have gaps between its marks, so its centre is a mean and needn't be a level. Weight in a distant band can pull a mark far out, and the centre too.", "Densities of states are of both spins, and are converged to about 5%, except beside narrow peaks and in dips. Those at the Fermi level are averaged over about 0.1 eV, so beside a steep edge they take in its tail.", "The rest of the states lies in shells that aren't named, such as most elements' outer s, or in no orbital, as between the atoms. Most metals' empty p shells aren't projected on, so their neighbours' counts and shares take in part of that weight.", "The remaining notes are on the crystal's structure and ground state.", "r²SCAN puts the magnetic metals Cr, Fe and Co too low in energy beside many of their compounds, so one that has been made can seem unstable, most of all where that element is among its competing phases.", "r²SCAN can give a metal moments that are too large, or that the real one lacks, and can choose the wrong order."], "structure": {"origin_choice": 2, "cell": {"a": 4.247, "b": 5.413, "c": 4.631}, "sites": [["Ti", "2a", 0.25, 0.25, 0.1228], ["Co", "2b", 0.25, 0.75, 0.1618], ["Zn", "4e", 0.25, 0.5057, 0.6481]], "relaxed_in": "r²SCAN", "starting_structure": "a guess, made by putting other elements into a known structure and scaling its cell"}, "values": {"filled_shells": {"Ti 3d": {"electrons_per_atom": 3.2, "centre_eV": -1.84, "lower_mark_eV": -5.0, "upper_mark_eV": -0.3}, "Co 3d": {"electrons_per_atom": 8.0, "centre_eV": -2.02, "lower_mark_eV": -3.4, "upper_mark_eV": -0.8}, "Zn 3d": {"electrons_per_atom": 9.9, "centre_eV": -7.54, "lower_mark_eV": -8.0, "upper_mark_eV": -7.0}}, "states_at_the_fermi_level_per_eV_per_atom": 0.41, "mean_states_per_eV_per_atom_in_ranges_from_the_fermi_level": {"−1.5 to 0 eV": 0.81, "−0.3 to 0 eV": 0.49, "0 to 0.3 eV": 0.38, "0 to 1.5 eV": 0.74}, "shares_at_the_fermi_level_percent": {"Ti 3d": 45, "Co 3d": 32, "Zn 3d": 1, "the rest": 22}, "states_at_the_fermi_level_per_eV_per_atom_of_its_element": {"Ti 3d": 0.73, "Co 3d": 0.52, "Zn 3d": 0.011}}, "ground_state": {"method": "r²SCAN", "program": "our DFT code", "energy_above_hull_meV_per_atom": 56, "magnetic_order": "antiferromagnetic"}, "notes_on_the_results": {"notes": ["Within 1.5 eV of the Fermi level the density of states, per eV and atom and averaged over about 0.1 eV, is highest (1.33) at +1.40 eV. Within 1.5 eV of the Fermi level it is lowest (0.23) at +0.65 eV."]}, "run_times": {"this_property": ["Our DFT code, r²SCAN single point with density of states (16 atoms, 252 k-points, 1,344-point k-mesh for the density of states, spin-polarised): 56 s on 16 vCPUs (AMD EPYC)."]}}